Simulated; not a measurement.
{"formula": "KBe2NpBr8", "space_group": "R-3", "property": "magnetic ground state among collinear orders", "method": {"name": "r²SCAN+rVV10", "program": "dft", "known_error": "On compounds of Ce, Yb and the actinides in our tests, it told rightly whether a magnet has a net moment or is an antiferromagnet in 29 of 41, and gave moments to 30 of 43 that have no magnetic order."}, "notes": ["The moments are spins alone, and a site's is that within a sphere whose radius is about 0.4 of its atom's shortest bond.", "The values with spin–orbit coupling rest on a further run, with no atom moved and the spins started along c. All the others leave it out. A small change in an actinide's spin doesn't show that the coupling matters little.", "A partly filled 5f shell has several states in r²SCAN, and a calculation can end in one that is up to 0.1 eV per atom above the lowest, with another gap and another ranking of the magnetic orders.", "The moments on neptunium are the spins alone, without the orbital moment, which opposes the spin and is usually as large or larger. The real moments on neptunium, and their order, may be quite different, or they may vanish.", "r²SCAN puts the filled 5f levels of neptunium too high and the empty ones too low, so the real gap may be much wider than r²SCAN's, as it was by 1.5 to 2 eV in our tests of three dioxides."], "caution": "Some of these results are doubtful; see the notes after them.", "values": {"magnetic_order": "ferromagnetic", "kind_of_order_is_decided_in_this_method": false, "net_moment_μB_per_formula_unit": 4.0, "magnetisation_T": 0.13, "site_moments_μB": {"Np": 3.77}, "with_spin_orbit": {"sizes_of_spin_moments_μB": {"Np": 3.64}, "net_spin_moment_μB_per_formula_unit": 3.88}, "without_it_on_the_same_k_points": {"sizes_of_spin_moments_μB": {"Np": 3.77}, "net_spin_moment_μB_per_formula_unit": 4.0}, "list_of_orders": [{"order": "parallel spins", "energy_meV_per_magnetic_atom": 0}, {"order": "spins opposed in 2/3 of the Np–Np pairs at 6.53 Å and 1/3 at 10.26 Å", "energy_meV_per_magnetic_atom": 0.1}, {"order": "spins opposed in none of the Np–Np pairs at 6.53 Å and all at 10.26 Å", "energy_meV_per_magnetic_atom": 0.1}, {"order": "spins opposed in 2/3 of the Np–Np pairs at 6.53 Å and 2/3 at 10.26 Å", "energy_meV_per_magnetic_atom": 0.4}]}, "structure": {"cell": {"a": 6.525, "c": 28.621}, "sites": [["K", "3a", 0, 0, 0], ["Be", "6c", 0, 0, 0.2555], ["Np", "3b", 0, 0, 0.5], ["Br", "6c", 0, 0, 0.3284], ["Br", "18f", 0.0196, 0.328, 0.7724]], "relaxed_in": "r²SCAN+rVV10", "starting_structure": "a calculated one from the Alexandria database"}, "ground_state": {"method": "r²SCAN+rVV10", "program": "dft", "energy_above_hull_meV_per_atom": 63}, "notes_on_the_results": {"notes": ["By their coarse meshes of k-points, the list's energies can be several meV off.", "The lowest orders that were compared lie within 1 meV per magnetic atom of each other, so in this method the crystal would order only below about 10 K, if at all, unless other pairs of spins couple more strongly.", "The magnetic order is undecided, since the lowest states are too close to rank with confidence. One of them has opposed spins and no net moment, and the values are for another.", "This is the lowest state found from seven collinear starts. The list's distances and energies, per Np, are from rougher runs with fewer k-points, on the structure relaxed from parallel spins. With the full k-points, and relaxed only where that promised a gain, the best other state lies within 0.1 meV per Np of it."]}}